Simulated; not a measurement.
{"formula": "Ag3SbS4", "space_group": "Pmn2_1", "property": "Seebeck coefficient against doping and temperature", "of": {"carriers": "electrons"}, "method": {"name": "Boltzmann equation at a constant relaxation time, on HSE06's bands with spin–orbit coupling, as our own script fitted them to its levels and r²SCAN's", "program": "The DFT code and BoltzTraP2 26.3.1", "known_error": "In our tests on 16 doped crystals with gaps under 1 eV in r²SCAN, it missed 66 measured coefficients by 20 μV/K in the median, and nine in ten by under 70. Our checks add no k-points between the lines that a note describes, so a value can occasionally be off by several times what they show, above all where many bands cross near an edge, as in a supercell."}, "notes": ["Each mass is that of one parabolic band with as many electrons and the same conductivity or Seebeck coefficient.", "The values without an axis are for grains of all orientations side by side.", "While one sign of carrier conducts, the coefficient depends on how the relaxation time changes with energy, and not on its length. The second set of values has scattering in proportion to the density of states, which in doped crystals missed measurements by more, nearly always falling short, and sometimes had the wrong sign.", "The highest power factor is sought among the dopings of 10¹⁷ to 10²¹ per cm³ that give the coefficient the carriers' own sign, and leave the Fermi level within 0.5 eV of the gap.", "Doping only moves the Fermi level in the static crystal's bands, which is crude at 10²¹ per cm³. Phonon drag and polarons are left out, and whether the crystal can be so doped or so heated isn't calculated.", "The remaining notes are on the crystal's structure and ground state.", "r²SCAN puts Cu's and Ag's filled d levels too high, so such a compound's gap is typically 0.6 to 1.1 eV too narrow, and can close."], "caution": "Some of these results are doubtful; see the notes after them.", "values": {"net_doping_per_cm3": [1e+18, 1e+19, 1e+20, 1e+21], "seebeck_coefficient_microvolt_per_K": {"300 K": [-275, -110, -31, null], "600 K": [-370, -185, -62, null], "900 K": [-429, -239, -93, null]}, "seebeck_coefficient_with_scattering_by_density_of_states_microvolt_per_K": {"300 K": [-224, -68, -4, null], "600 K": [-309, -128, -12, null], "900 K": [-362, -172, -27, null]}, "seebeck_coefficient_by_axis_microvolt_per_K": {"a": {"300 K": [-276, -111, -32, null], "600 K": [-371, -187, -65, null], "900 K": [-432, -242, -101, null]}, "b": {"300 K": [-275, -110, -30, null], "600 K": [-369, -184, -60, null], "900 K": [-428, -237, -89, null]}, "c": {"300 K": [-275, -110, -30, null], "600 K": [-369, -184, -60, null], "900 K": [-427, -237, -89, null]}}, "conductivity_over_relaxation_time_1e18_per_ohm_m_s": {"300 K": [0.14, 1.3, 8.9, null], "600 K": [0.13, 1.2, 8.6, null], "900 K": [0.11, 1.1, 7.9, null]}, "conductivity_over_relaxation_time_by_axis_1e18_per_ohm_m_s": {"a": {"300 K": [0.14, 1.3, 9.1, null], "600 K": [0.13, 1.2, 8.8, null], "900 K": [0.11, 1.1, 8.3, null]}, "b": {"300 K": [0.14, 1.3, 8.6, null], "600 K": [0.12, 1.2, 8.3, null], "900 K": [0.11, 1.0, 7.6, null]}, "c": {"300 K": [0.15, 1.4, 9.0, null], "600 K": [0.13, 1.2, 8.6, null], "900 K": [0.11, 1.1, 7.9, null]}}, "undoped_seebeck_coefficient_microvolt_per_K": {"600 K": -726, "900 K": -491}, "undoped_seebeck_coefficient_with_scattering_by_density_of_states_microvolt_per_K": {"600 K": -1004, "900 K": -665}, "undoped_seebeck_coefficient_by_axis_microvolt_per_K": {"a": {"600 K": -579, "900 K": -422}, "b": {"600 K": -825, "900 K": -552}, "c": {"600 K": -790, "900 K": -507}}, "undoped_conductivity_over_relaxation_time_1e18_per_ohm_m_s": {"600 K": 3.6e-05, "900 K": 0.0034}, "undoped_conductivity_over_relaxation_time_by_axis_1e18_per_ohm_m_s": {"a": {"600 K": 3.9e-05, "900 K": 0.0036}, "b": {"600 K": 3.4e-05, "900 K": 0.0032}, "c": {"600 K": 3.6e-05, "900 K": 0.0034}}, "undoped_carriers_of_each_sign_per_cm3": {"600 K": 240000000000000.0, "900 K": 2.6e+16}, "fermi_level_above_the_conduction_band_bottom_eV": {"300 K": [-0.01, 0.08, 0.33, null], "600 K": [-0.09, 0.05, 0.32, null], "900 K": [-0.19, 0.0, 0.29, null]}, "conductivity_mass_in_electron_masses": {"300 K": [0.2, 0.21, 0.32, null], "600 K": [0.22, 0.23, 0.33, null], "900 K": [0.25, 0.26, 0.35, null]}, "seebeck_mass_in_electron_masses": {"300 K": [0.18, 0.19, 0.22, null], "600 K": [0.19, 0.2, 0.23, null], "900 K": [0.2, 0.21, 0.24, null]}, "highest_power_factor_over_relaxation_time_1e10_W_per_m_K2_s": {"300 K": 1.6, "600 K": 4.4, "900 K": 7.6}, "doping_at_that_power_factor_per_cm3": {"300 K": 7e+18, "600 K": 2e+19, "900 K": 4e+19}, "seebeck_coefficient_at_that_power_factor_microvolt_per_K": {"300 K": -135, "600 K": -138, "900 K": -144}, "gap_of_these_bands_eV": 1.2}, "structure": {"cell": {"a": 8.063, "b": 7.106, "c": 6.762}, "sites": [["Ag", "2a", 0, 0.1532, 0], ["Ag", "4b", 0.2424, 0.3209, 0.4792], ["Sb", "2a", 0, 0.8233, 0.4928], ["S", "2a", 0, 0.1339, 0.6206], ["S", "2a", 0, 0.8206, 0.1428], ["S", "4b", 0.2404, 0.6618, 0.6065]], "relaxed_in": "r²SCAN", "starting_structure": "a calculated one from the Open Quantum Materials Database"}, "ground_state": {"method": "r²SCAN", "program": "dft", "energy_above_hull_meV_per_atom": 9, "magnetic_order": "none"}, "notes_on_the_results": {"notes": ["The bands are r²SCAN's, corrected by a fit to HSE06's own levels at 36 k-points. Near the edges the fit misses a point that is left out of it by about 6 meV, on average.", "The bands have a gap of 1.20 eV, against a gap of 0.51 eV in r²SCAN with spin–orbit coupling.", "Within 0.3 eV of their bottom, the conduction bands have minima at Γ (one valley).", "The sums count the calculated bands' states within 1.2 eV of the band edges, with BoltzTraP2's limit on the Fermi function's argument (fd._FD_XMAX) set to 60. For the second set, our script finds the mean squared velocity at each energy in bins of 0.005 meV, on up to eight randomly shifted k-meshes.", "BoltzTraP2 interpolated the bands from 348 k-points that symmetry leaves distinct, and misses further points near the edges by about 2 meV. The crystal's lattice planes lie up to 8.1 Å apart, so each k-point near a band edge was put on a line of 12 across the zone, at right angles to those planes. As a check, the sums were repeated with lines of half as many, and with a Fourier series that is smoother from one line to the next, each time with other random shifts. That changes the given tables of Seebeck coefficients and conductivities by 4% or less, with a coefficient's size taken as at least 86 μV/K and at most 500.", "The undoped values hang on the gap, and the coefficient above all on the assumption that electrons and holes have the same relaxation time. At 600 and 900 K they hold only for a perfect crystal, since a real one's defects can outnumber so few carriers. At 300 K so few carriers cross the gap that they aren't given.", "A null Seebeck coefficient at one doping is where the Fermi level would lie over 0.5 eV beyond the gap, which wasn't calculated."]}, "run_times": {"this_property": ["r²SCAN+SOC single point with band energies, 10 runs (16 atoms, 48 k-points): from 33 s (bands at 4 k-points) to 3.0 min (bands at 63 k-points) on 16 vCPUs, summing to 14 min.", "Gaussian-process model of a hybrid's correction to the bands, 3 runs: 1 to 2 s each on 4 vCPUs (AMD EPYC), summing to 5 s.", "HSE06+SOC single point with band energies, 2 runs (16 atoms, 12 k-points, bands at 9 k-points, light settings): 3.5 to 6.8 min each on 32 vCPUs.", "r²SCAN+SOC single point with band energies (16 atoms, 48 k-points, bands at 5 k-points): 25 s on 16 vCPUs (AMD EPYC).", "HSE06+SOC single point with band energies, 2 runs (16 atoms, 12 k-points, bands at 6 k-points, light settings): 1.7 to 1.8 min each on 32 vCPUs (AMD EPYC).", "BoltzTraP2, band interpolation and Boltzmann transport, 3 runs (16 atoms, 20 bands): from 20 s to 31 s (both of those: 348 irreducible k-points) on 4 vCPUs (Intel Xeon), summing to 78 s.", "BoltzTraP2, band interpolation and search for valleys (16 atoms, 20 bands, 101 irreducible k-points): 7 s on 4 vCPUs (Intel Xeon).", "Together these used 11 vCPU-hours."]}}